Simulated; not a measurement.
{"material": "amorphous SiO₂/largely crystalline HfO₂ with an oxide layer of 50% Ac and 50% Hg", "family": "dipole layers between amorphous silica and largely crystalline hafnia", "design": {"dopant": "Hg", "codopant": "Ac", "share": 50}, "added_cations_1e14_per_cm2": {"Ac": 3.63, "Hg": 3.63}, "method": "Learned potentials made this structure. NEP89 quenched the two films, and PET-MAD relaxed them, and then, with every mass set to 25 u, melted the middle of the stack at 5000 K, held it at 3200 K for 4.5 ps, cooled it to 1400 K in 9 ps and then to 100 K, and relaxed it. r²SCAN at 500 eV (PAW, Γ point, dipole correction) then relaxed it for up to 12 steps, towards 0.12 eV/Å. Atoms tagged 0 stayed where the potentials put them, and those tagged 2 moved as one body. The undoped stacks' and crystalline oxides' values were calculated beforehand in the DFT code, with the same PAW files. A threshold shift is the vacuum step of a blank, which is the same stack with a layer of HfO₂, less this stack's.", "check_against_measurements": "This method missed its check: for six elements, differences between mean shifts were 0.32 V off, where 0.25 was allowed and predicting no change gives 0.44. That supports a large change's direction, and not its size. The other quantities are unchecked. No measured shift was compared for Ac. No measured shift was compared for Hg.", "limits": "There is no silicon channel, gate metal or fixed charge, and the layer was put at the interface by hand. The potentials have no explicit long-range electrostatics. PET-MAD's energies favour large dipoles more than r²SCAN's do, so it probably exaggerates differences between layers. The slab's free faces can set its gap. The melt's height is fixed by an assumed volume for each oxide, which the added thickness mostly repeats.", "note": "This is one small glass. Its step scatters from glass to glass by 0.6 to 1.2 V, depending on the layer, so only the mean of many is a prediction. A state's shares are as the DFT code divides it among the atoms, and another division would give other shares.", "zero_of_the_shifts": "The blank only adds HfO₂ to HfO₂, which should shift nothing, yet its vacuum step lies 0.26 ± 0.05 V from that of the stack with no layer, for an unknown cause. So the zero of these shifts is unsure by about that much, and those from the blank were mostly more negative than the measured ones.", "left_out_of_the_mean_because": "the gap was under 0.2 eV", "r2SCAN": {"vacuum_step_hafnia_less_silica_eV": 0.285, "slab_gap_eV": 0.022, "highest_filled_state_shares": {"Si": 0.0, "O": 0.95, "Hf": 0.04, "Ac": 0.0, "Hg": 0.0}, "lowest_empty_state_shares": {"Si": 0.01, "O": 0.87, "Hf": 0.01, "Ac": 0.02, "Hg": 0.09}, "threshold_shift_V": -1.445, "largest_force_left_eV_per_angstrom": 0.084, "dopants": {"Ac": {"effective_coordination_number": 6.62, "oxygen_bond_angstrom": 2.588, "share_of_its_oxygens_on_Si": 0.48, "share_of_its_oxygens_on_Hf": 0.57}, "Hg": {"effective_coordination_number": 2.1, "oxygen_bond_angstrom": 2.153, "share_of_its_oxygens_on_Si": 0.67, "share_of_its_oxygens_on_Hf": 0.11}}, "Si_O_Si_bridges": 43, "oxygens_on_one_Si": 11, "O_O_bonds": 0}, "structure_from_the_learned_potentials": {"cell_angstrom": [10.5, 10.5, 30.0], "elements": "Si Si O O Si O Si O Si Si O O O O O O Si O O Si O O Si O O O O O Si O O O O Si O O Si Si O O Si O Si Si O O Si Si O O O O O O Si O O O O O O O Si O O Si O Si Si O O Si O O O O O O Hf O Hf O O O Hf O O O O O O O Hf O O Hf O O O Hf O Hf Hf Hf Hf O Hf O Hf Hf O Hf O O O O O Hf O O Hf Hf O O Hf Hf O O O O O O O O O Hf Hf O O O Hf O Hf Hf Ac Ac Hg Hg O O O O Ac O O O Hg Hg Ac O O O", "tags": "010100001110000111011110010011111110011000011100010101100011100111101110222111122111211111221222111121221221211221212112212121111211122211211112111111111111111111", "positions_angstrom": [[4.026, 0.804, 6.299], [8.071, 3.899, 12.01], [7.85, 9.579, 5.453], [7.181, 6.869, 10.312], [6.425, 9.243, 6.211], [7.815, 1.216, 8.667], [9.622, 6.257, 6.128], [5.628, 2.714, 8.947], [4.34, 7.972, 10.621], [1.755, 3.18, 10.062], [1.111, 6.137, 12.006], [0.784, 2.546, 5.608], [5.471, 4.987, 5.66], [0.204, 5.222, 5.428], [9.85, 6.064, 7.747], [4.831, 7.431, 9.163], [6.943, 2.099, 9.756], [1.976, 10.471, 10.09], [6.724, 6.075, 7.72], [6.132, 6.412, 9.204], [0.488, 4.156, 9.86], [3.27, 3.978, 10.276], [0.145, 5.258, 13.034], [9.876, 7.841, 5.782], [8.093, 5.905, 5.619], [4.808, 9.494, 10.801], [2.8, 4.302, 5.548], [1.184, 4.244, 7.621], [6.839, 6.838, 12.044], [6.333, 1.12, 10.878], [1.219, 6.514, 9.36], [2.284, 2.219, 8.908], [5.663, 10.438, 13.154], [4.63, 3.944, 9.212], [5.504, 5.067, 9.901], [3.598, 0.368, 7.833], [8.024, 10.09, 8.577], [1.228, 7.243, 10.822], [5.134, 7.098, 11.756], [4.524, 2.376, 6.143], [1.084, 0.961, 5.912], [5.212, 10.276, 5.827], [9.383, 9.387, 6.023], [9.1, 9.014, 11.419], [9.655, 4.331, 12.115], [1.468, 2.292, 11.37], [1.238, 4.073, 6.009], [2.177, 0.593, 8.622], [4.113, 4.438, 7.8], [3.8, 1.196, 11.636], [6.049, 7.687, 5.812], [2.75, 7.834, 10.919], [2.629, 0.649, 5.431], [8.352, 9.539, 10.057], [5.181, 0.314, 11.658], [6.734, 9.429, 7.813], [9.28, 9.691, 7.628], [1.032, 0.646, 7.499], [7.782, 3.289, 10.472], [1.21, 4.33, 13.859], [0.015, 8.294, 10.952], [10.432, 10.447, 5.33], [4.257, 4.004, 6.243], [8.125, 7.925, 12.211], [7.881, 2.752, 13.082], [2.206, 0.8, 11.546], [9.272, 10.098, 12.58], [0.467, 5.274, 8.641], [0.142, 9.344, 16.593], [6.446, 7.184, 13.788], [1.564, 0.192, 12.826], [6.55, 6.152, 6.126], [5.582, 9.612, 23.858], [8.048, 8.193, 22.515], [3.032, 9.736, 23.971], [6.279, 2.957, 15.867], [1.274, 8.831, 17.601], [0.293, 1.157, 21.965], [2.722, 2.518, 18.123], [0.055, 9.764, 24.014], [9.884, 1.19, 23.661], [1.646, 6.26, 20.026], [0.356, 8.029, 22.048], [4.301, 2.987, 19.348], [9.651, 4.527, 23.528], [6.551, 8.031, 18.276], [9.797, 2.971, 19.196], [3.886, 0.825, 18.101], [1.632, 2.81, 20.26], [0.271, 4.66, 21.793], [3.144, 6.394, 23.899], [8.072, 4.341, 22.344], [5.422, 1.054, 19.573], [0.648, 2.852, 23.808], [8.517, 6.219, 23.989], [6.804, 9.798, 22.288], [9.28, 9.988, 17.218], [1.407, 10.044, 20.33], [5.509, 4.7, 21.884], [2.774, 6.31, 18.262], [5.612, 1.137, 22.052], [5.153, 8.045, 19.718], [4.287, 8.076, 23.41], [1.977, 2.848, 22.282], [8.031, 9.604, 18.783], [2.8, 8.103, 21.995], [1.688, 9.799, 22.365], [9.762, 6.124, 14.035], [4.339, 0.89, 23.662], [0.184, 1.253, 19.892], [6.738, 2.62, 19.867], [9.709, 7.868, 23.566], [0.457, 6.279, 23.87], [5.506, 7.941, 21.762], [2.877, 4.641, 22.054], [1.428, 6.048, 16.355], [5.865, 1.58, 24.67], [5.747, 4.375, 19.83], [6.606, 9.77, 20.315], [8.734, 2.799, 24.37], [7.013, 6.168, 22.472], [9.907, 5.804, 16.087], [8.123, 0.709, 22.94], [2.711, 2.833, 16.148], [4.406, 4.777, 23.564], [0.46, 4.577, 19.659], [8.044, 6.604, 16.442], [4.181, 9.827, 20.092], [1.908, 4.386, 18.245], [3.563, 2.854, 23.733], [9.478, 3.871, 15.876], [3.616, 8.15, 18.298], [8.995, 7.988, 19.311], [5.636, 6.606, 23.846], [2.817, 0.985, 22.141], [1.77, 6.303, 22.301], [2.559, 4.64, 15.481], [8.299, 0.731, 15.089], [6.095, 4.132, 24.35], [3.964, 5.507, 16.71], [2.596, 9.88, 18.742], [6.799, 4.731, 18.085], [7.978, 6.49, 18.577], [6.924, 2.646, 23.43], [6.131, 5.239, 15.647], [10.016, 1.718, 13.972], [4.514, 8.108, 14.091], [6.098, 1.52, 14.477], [0.715, 10.452, 15.498], [1.308, 1.068, 18.214], [7.05, 6.113, 20.367], [9.777, 5.542, 18.269], [8.087, 2.451, 17.501], [7.144, 5.224, 12.312], [10.151, 8.078, 15.695], [6.626, 0.558, 18.06], [3.676, 4.66, 12.233], [2.388, 9.415, 14.644], [8.173, 8.897, 14.658], [4.06, 5.055, 14.109], [8.935, 0.469, 19.845], [4.428, 6.05, 19.454]]}, "structure_after_r2SCAN": {"cell_angstrom": [10.5, 10.5, 30.0], "elements": "Si Si O O Si O Si O Si Si O O O O O O Si O O Si O O Si O O O O O Si O O O O Si O O Si Si O O Si O Si Si O O Si Si O O O O O O Si O O O O O O O Si O O Si O Si Si O O Si O O O O O O Hf O Hf O O O Hf O O O O O O O Hf O O Hf O O O Hf O Hf Hf Hf Hf O Hf O Hf Hf O Hf O O O O O Hf O O Hf Hf O O Hf Hf O O O O O O O O O Hf Hf O O O Hf O Hf Hf Ac Ac Hg Hg O O O O Ac O O O Hg Hg Ac O O O", "tags": "010100001110000111011110010011111110011000011100010101100011100111101110222111122111211111221222111121221221211221212112212121111211122211211112111111111111111111", "positions_angstrom": [[4.026, 0.804, 6.299], [8.116, 3.807, 11.996], [7.85, 9.579, 5.453], [7.226, 6.808, 10.284], [6.425, 9.243, 6.211], [7.815, 1.216, 8.667], [9.622, 6.257, 6.128], [5.628, 2.714, 8.947], [4.367, 7.934, 10.628], [1.744, 3.174, 10.05], [1.095, 6.063, 11.961], [0.784, 2.546, 5.608], [5.471, 4.987, 5.66], [0.204, 5.222, 5.428], [9.85, 6.064, 7.747], [4.846, 7.406, 9.16], [6.938, 2.087, 9.744], [1.995, 10.464, 10.086], [6.724, 6.075, 7.72], [6.14, 6.387, 9.205], [0.473, 4.148, 9.85], [3.259, 3.967, 10.25], [0.204, 5.132, 13.0], [9.876, 7.841, 5.782], [8.093, 5.905, 5.619], [4.798, 9.47, 10.766], [2.8, 4.302, 5.548], [1.184, 4.244, 7.621], [6.9, 6.767, 12.014], [6.332, 1.098, 10.853], [1.257, 6.498, 9.338], [2.27, 2.217, 8.893], [5.74, 10.339, 13.09], [4.624, 3.936, 9.209], [5.503, 5.048, 9.904], [3.598, 0.368, 7.833], [8.024, 10.09, 8.577], [1.259, 7.2, 10.815], [5.206, 7.082, 11.741], [4.524, 2.376, 6.143], [1.084, 0.961, 5.912], [5.212, 10.276, 5.827], [9.383, 9.387, 6.023], [9.139, 8.977, 11.381], [9.725, 4.144, 12.124], [1.492, 2.275, 11.358], [1.238, 4.073, 6.009], [2.177, 0.593, 8.622], [4.113, 4.438, 7.8], [3.834, 1.172, 11.651], [6.049, 7.687, 5.812], [2.781, 7.778, 10.939], [2.629, 0.649, 5.431], [8.358, 9.52, 10.046], [5.202, 0.267, 11.632], [6.734, 9.429, 7.813], [9.28, 9.691, 7.628], [1.032, 0.646, 7.499], [7.811, 3.248, 10.454], [1.299, 4.224, 13.805], [0.06, 8.275, 10.915], [10.432, 10.447, 5.33], [4.257, 4.004, 6.243], [8.2, 7.847, 12.15], [7.88, 2.659, 13.066], [2.241, 0.792, 11.535], [9.312, 10.049, 12.553], [0.467, 5.274, 8.641], [0.238, 9.138, 16.474], [6.542, 7.06, 13.751], [1.601, 0.18, 12.816], [6.55, 6.152, 6.126], [5.709, 9.325, 23.784], [8.174, 7.906, 22.441], [3.159, 9.449, 23.897], [6.374, 2.734, 15.8], [1.332, 8.683, 17.529], [0.405, 0.873, 21.885], [2.841, 2.264, 18.031], [0.182, 9.477, 23.94], [10.01, 0.902, 23.587], [1.78, 5.978, 19.974], [0.479, 7.74, 21.974], [4.43, 2.752, 19.252], [9.778, 4.24, 23.454], [6.632, 7.757, 18.225], [9.914, 2.73, 19.208], [3.995, 0.575, 18.031], [1.784, 2.538, 20.171], [0.408, 4.364, 21.723], [3.27, 6.106, 23.825], [8.199, 4.054, 22.27], [5.51, 0.817, 19.513], [0.774, 2.565, 23.734], [8.643, 5.932, 23.915], [6.93, 9.51, 22.214], [9.265, 9.693, 16.975], [1.528, 9.78, 20.259], [5.652, 4.396, 21.822], [2.923, 6.024, 18.234], [5.738, 0.85, 21.978], [5.244, 7.806, 19.668], [4.414, 7.789, 23.335], [2.104, 2.561, 22.208], [8.064, 9.37, 18.626], [2.926, 7.816, 21.921], [1.815, 9.512, 22.291], [9.782, 5.97, 13.991], [4.466, 0.602, 23.588], [0.315, 0.989, 19.824], [6.853, 2.372, 19.811], [9.836, 7.581, 23.492], [0.583, 5.992, 23.796], [5.641, 7.668, 21.693], [3.004, 4.354, 21.98], [1.56, 5.831, 16.333], [5.991, 1.293, 24.596], [5.865, 4.128, 19.76], [6.74, 9.507, 20.228], [8.861, 2.512, 24.296], [7.14, 5.881, 22.398], [10.05, 5.632, 16.046], [8.249, 0.422, 22.866], [2.797, 2.59, 16.055], [4.533, 4.49, 23.489], [0.599, 4.298, 19.606], [8.185, 6.428, 16.39], [4.298, 9.589, 20.028], [2.005, 4.125, 18.157], [3.69, 2.566, 23.658], [9.59, 3.7, 15.765], [3.685, 7.882, 18.26], [9.128, 7.784, 19.138], [5.762, 6.318, 23.772], [2.944, 0.698, 22.066], [1.897, 6.016, 22.227], [2.683, 4.43, 15.456], [8.272, 0.606, 15.197], [6.222, 3.845, 24.276], [4.102, 5.222, 16.676], [2.706, 9.636, 18.669], [6.898, 4.507, 18.001], [8.088, 6.239, 18.51], [7.051, 2.359, 23.356], [6.287, 5.074, 15.54], [10.124, 1.663, 13.906], [4.613, 8.017, 14.106], [6.226, 1.332, 14.427], [0.714, 10.275, 15.382], [1.418, 0.83, 18.13], [7.218, 5.832, 20.304], [9.877, 5.275, 18.202], [8.193, 2.266, 17.542], [7.227, 5.152, 12.27], [10.344, 7.828, 15.605], [6.684, 0.326, 17.986], [3.73, 4.533, 12.209], [2.469, 9.329, 14.559], [8.334, 8.646, 14.579], [4.155, 4.889, 14.075], [9.058, 0.249, 19.573], [4.563, 5.798, 19.426]]}, "run_times": ["melt and quench of 2 cells with the learned potential PET-MAD, 64 runs (162 atoms): 2,187 to 12,971 s each on 4 vCPUs (AMD EPYC, Intel Xeon).", "r²SCAN relaxation, 117 runs (162 atoms): 395 to 4,771 s each on 16 vCPUs (AMD EPYC, Intel Xeon).", "HSE06 single point (162 atoms): 1,364 s on 16 vCPUs (AMD EPYC)."]}